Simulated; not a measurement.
{"formula": "NaRaY(BO3)2", "space_group": "R-3", "property": "refractive index and optical absorption", "method": {"name": "r²SCAN by independent particles, moved to HSE06's gap, without excitons, local fields, phonons or spin–orbit coupling", "program": "dft", "known_error": "In our tests on 54 crystals with direct gaps over 1.2 eV, it missed the refractive index measured below the gap by 3% on average, while Abbe numbers were about a quarter too high, and absorption near the edge was often only half the measured."}, "notes": ["The remaining notes are on the crystal's structure and ground state.", "Nearly all the compounds of Ra from which the hull is built are copies of like elements' compounds, so a missing competing phase is likelier than usual.", "The gap in r²SCAN is typically 20 to 30% too narrow, by our tests."], "values": {"refractive_index_at_long_wavelengths": 1.7, "electronic_permittivity": 2.89, "refractive_index_at_589_nm": 1.72, "refractive_index_at_589_nm_by_polarisation": {"across c": 1.73, "along c": 1.69}, "birefringence_at_long_wavelengths": 0.047, "birefringence_at_589_nm": 0.049, "abbe_number": 56, "onset_of_direct_absorption_at_1_per_μm_eV": 6.21, "onset_above_band_gap_eV": 0.97, "onset_of_direct_absorption_at_10_per_μm_eV": 7.25, "direct_absorption_at_589_nm_per_μm": 0, "efficiency_of_an_ideal_solar_cell_0.5_μm_thick_by_direct_absorption_percent": 0.0}, "structure": {"cell": {"a": 5.388, "c": 36.973}, "sites": [["Na", "6c", 0, 0, 0.1242], ["Ra", "6c", 0, 0, 0.3984], ["Y", "3a", 0, 0, 0], ["Y", "3b", 0, 0, 0.5], ["B", "6c", 0, 0, 0.2045], ["B", "6c", 0, 0, 0.2959], ["O", "18f", 0.039, 0.5193, 0.3712], ["O", "18f", 0.0449, 0.4612, 0.8707]], "relaxed_in": "r²SCAN", "starting_structure": "a guess, made by putting other elements into another crystal's structure, with its cell estimated from like compounds, by learned potentials and a fit to DFT's volumes"}, "ground_state": {"method": "r²SCAN", "program": "dft", "energy_above_hull_meV_per_atom": 6, "magnetic_order": "none"}, "notes_on_the_results": {"notes": ["Every transition is moved up by 1.04 eV, which makes the least direct gap 5.24 eV, as in HSE06. That is also its band gap.", "The transition across r²SCAN's least direct gap, at Γ, is forbidden or nearly so: its Kane energy 2|p|²/m is under 0.01 eV. The first transition at that point whose mean Kane energy is 1 eV or more lies 0.85 eV higher.", "Direct absorption that is under 1 per μm, but can still matter in a thick piece, begins at the least direct gap of 5.24 eV.", "Some polarisation reaches 1 per μm at 6.14 eV, and at 6.75 eV all of them do, a spread of 0.62 eV. By axis, it is first reached at 6.14 eV across c and 6.75 eV along c.", "Up to 12 eV, the mean ε₂, smoothed by 0.1 eV, has peaks of 4.2 at 9.1 eV and 3.2 at 11.3 eV.", "The onsets share the error of HSE06's gap. In our tests on crystals other than halides to which it gave 4 to 6 eV, HSE06 missed 14 measured band gaps by 0.4 eV on average, nearly always too narrow, and 28 edges of absorption by as much, either way."]}, "run_times": {"this_property": ["HSE06 single point with band energies (22 atoms, 25 k-points, bands at 3 k-points): 25 s on 32 vCPUs (Intel Xeon).", "r²SCAN single point with independent-particle optics, 2 runs (22 atoms, 64 k-points): 39 s (1 k-point for the optics, 59 empty bands) and 8.9 min (87 empty bands, k·p interpolation between the k-points) on 4 vCPUs (Intel Xeon).", "Together these used 52 vCPU-minutes."]}}